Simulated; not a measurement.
{"formula": "K3UV2Se6", "space_group": "C2/m", "property": "electric field gradients and quadrupole couplings", "method": {"name": "r²SCAN+rVV10", "program": "dft", "known_error": "In our tests on 74 crystals, none a known magnet or with a U, 83 quadrupole couplings lay typically 10% from the measured ones, but small ones can be far off, and in four salts with nearly degenerate d orbitals Fe's Mössbauer splittings were mostly 1.6 to 3 times too large."}, "notes": ["The gradients are for atoms at rest. Vzz is the tensor's principal value of largest size. A coupling is the size of eQVzz/h, for the isotope's tabulated quadrupole moment Q (Stone, IAEA, INDC(NDS)-0833, 2021). A site's number counts its element's sites in the structure's order.", "Spin–orbit coupling is left out, which can move the gradients at and beside U. In our tests it moved some heavy elements' by next to nothing, and Bi's in Bi₂Se₃ by over half.", "The gradients are those of the magnetic state, whose order, uneven filling of the orbitals or slight distortion can give a site a gradient or an asymmetry that the structure's symmetry forbids. Where it makes a site's atoms differ, the largest is given. An NQR line leaves out the hyperfine field of that order, which would split it.", "The remaining notes are on the crystal's structure and ground state.", "A partly filled 5f shell has several states in r²SCAN, and a calculation can end in one that is up to 0.1 eV per atom above the lowest, with another gap and another ranking of the magnetic orders.", "The ground state's moments on uranium are the spins alone, without the orbital moments that spin–orbit coupling brings. The real moments on uranium, and their order, may be quite different, or they may vanish.", "r²SCAN puts the filled 5f levels of uranium too high and the empty ones too low, so the real gap may be much wider than r²SCAN's.", "r²SCAN+rVV10 can choose the wrong magnetic order, or give one to a crystal that really has none."], "caution": "The crystal's structure or ground state is in some doubt; see the notes after the results.", "structure": {"cell": {"a": 6.821, "b": 11.811, "c": 7.878, "beta": 106.83}, "sites": [["K", "2a", 0, 0, 0], ["K", "4g", 0, 0.3367, 0], ["U", "2d", 0, 0.5, 0.5], ["V", "4h", 0, 0.1669, 0.5], ["Se", "4i", 0.2144, 0, 0.6944], ["Se", "8j", 0.2404, 0.3249, 0.6956]], "relaxed_in": "r²SCAN+rVV10", "starting_structure": "a calculated one from the Alexandria database"}, "values": {"sites": {"K1": {"Vzz_1e21_V_per_m2": -2.36, "asymmetry": 0.0, "isotope": "39K", "quadrupole_coupling_size_MHz": 3.44, "highest_NQR_line_MHz": 1.72}, "K2": {"Vzz_1e21_V_per_m2": -2.28, "asymmetry": 0.04, "isotope": "39K", "quadrupole_coupling_size_MHz": 3.33, "highest_NQR_line_MHz": 1.66}, "U": {"Vzz_1e21_V_per_m2": null}, "V": {"Vzz_1e21_V_per_m2": -0.52, "asymmetry": 0.11, "Vzz_axis": "at 55° to its shortest bond (to Se)", "isotope": "51V", "quadrupole_coupling_size_MHz": 0.649, "highest_NQR_line_MHz": 0.139}, "Se1": {"Vzz_1e21_V_per_m2": -3.94, "asymmetry": 0.11}, "Se2": {"Vzz_1e21_V_per_m2": -3.94, "asymmetry": 0.07}}}, "ground_state": {"method": "r²SCAN+rVV10", "program": "dft", "energy_above_hull_meV_per_atom": 0, "magnetic_order": "ferromagnetic", "kind_of_order_is_decided_in_this_method": false}, "notes_on_the_results": {"notes": ["In 10²¹ V/m², Vzz comes out as +3.82 (asymmetry 0.11) at U. That isn't given as a value, since the f shell may be partly filled, and this calculation can't be relied on for which of its orbitals are filled.", "By Löwdin's projections, V's d orbitals hold 3.71 electrons, and dxy + dx²−y² − (dxz + dyz)/2 − dz² is −0.05, with z along the axis of Vzz. These counts move charge from anions to cations, so they compare only between sites with like neighbours, and to about 0.03 electron. A positive imbalance makes Vzz more positive, but uneven p orbitals, which aren't counted, often outweigh it.", "The remaining notes are on the crystal's structure and ground state.", "The magnetic order is undecided, since an order that lay near or below parallel spins in rougher runs has no final run on this structure."]}, "run_times": {"this_property": ["r²SCAN+rVV10 single point with electric field gradients (24 atoms, 96 k-points, spin-polarised): 17 min on 32 vCPUs (Intel Xeon).", "r²SCAN+rVV10 single point (24 atoms, 96 k-points, spin-polarised): 24 min on 32 vCPUs (Intel Xeon).", "Together these used 22 vCPU-hours."]}}